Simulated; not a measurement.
{"formula": "Y2CrO6", "space_group": "C2/c", "property": "band gap", "method": {"name": "HSE06, without phonons or spin–orbit coupling, but for the values that name the coupling", "program": "dft", "known_error": "We have no test on chromates, and in our tests on 35 oxides of other early transition metals with wide gaps, HSE06 lay 1.0 eV above the measured edge of absorption on average."}, "notes": ["The chromate ion also absorbs light below this gap, by an excitation within the ion, so the gap is no edge of absorption.", "Coordinates of k are in the reciprocal axes of the conventional cell."], "values": {"band_gap_eV": 3.14, "gap_type": "direct", "valence_top_at": "zone-boundary point k = (1, 0, 0)", "conduction_bottom_at": "zone-boundary point k = (1, 0, 0)", "least_direct_gap_eV": 3.14, "band_gap_with_spin_orbit_eV": 3.14}, "structure": {"cell": {"a": 13.301, "b": 4.316, "c": 8.108, "beta": 108.49}, "sites": [["Y", "8f", 0.175, 0.0115, 0.0861], ["Cr", "4e", 0, 0.4571, 0.25], ["O", "8f", -0.0007, 0.2299, 0.4126], ["O", "8f", 0.1051, 0.3263, 0.8062], ["O", "8f", 0.2408, 0.4699, 0.6216]], "relaxed_in": "r²SCAN", "starting_structure": "a calculated one from the Open Quantum Materials Database"}, "ground_state": {"method": "r²SCAN", "program": "dft", "energy_above_hull_meV_per_atom": 0, "band_gap_eV": 2.08, "magnetic_order": "none"}, "notes_on_the_results": {"notes": ["Spin–orbit coupling doesn't change the gap in r²SCAN on this structure, and so is taken not to change HSE06's."]}, "run_times": {"this_property": ["HSE06 single point with band energies (18 atoms, 60 k-points, bands at 5 k-points): 28 s on 16 vCPUs (AMD EPYC).", "r²SCAN+SOC single point with band energies (18 atoms, 60 k-points, with a search for the band edges over many further k-points): 13 s on 16 vCPUs (AMD EPYC).", "Together these used 11 vCPU-minutes.", "Of these, the runs added for a study of the band edges with spin–orbit coupling (methods run: r²SCAN+SOC) used 3.5 vCPU-minutes.", "A calculation may also rest on runs that weren't added for it."]}}